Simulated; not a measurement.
{"material": "I4₁md NbAs(101) on P6₃/mmc Zr(10-10)", "family": "joints between two conductors", "design": {"substrate": "Zr", "film": "NbAs", "fit": 1}, "method": "One abrupt interface between two stoichiometric slabs in vacuum, at 0 K, with the film strained to the substrate. Indices are on the axes of each space group's standard setting. Each crystal was relaxed beforehand in r²SCAN+rVV10 in VASP. The learned potential PET-MAD ranked its faces and endings, and with D3 chose the arrangement, and but for magnetic metals and some other magnets set the film's thinning and inner displacements and each slab's far face, which DFT holds as they are. r²SCAN+rVV10 in our DFT code (PAW, 480 eV, dipole correction) relaxed up to 6 Å on each side of the interface, and the same atoms of each slab alone, for up to three pairs of endings. The values are those of the pair with the highest work of separation less the cost of its two cuts, which is the potential's less what the bare slabs gain in DFT.", "check_against_measurements": {"summary": "The works were compared with published values for 30 pairs. The 6 pairs of solid elements, whose values rest on estimated surface energies, were 0.27 J/m² off (root mean square), but the 24 of a metal on a carbide, nitride or boride, mostly measured as liquid drops and then raised by 28% (the median by which the solid metals' calculated surface energies exceed their liquids' measured surface tensions), were 1.3 J/m² too high on average, and their differences hardly beat predicting none (1.15 against 1.26 J/m²). The work functions of 41 faces, nearly all of elements, were 0.31 eV off, and 0.11 eV too low on average. Works between other compounds, and the distance, are unchecked. About a fifth of the library was added after this comparison: most of its magnets, ordered alloys and semimetals, every crystal of over 24 atoms, and those with Pr, Nd or a noble gas.", "properties": {"work of separation": {"bar": "missed, with an error in a change of 1.18 J/m², against a bar of 0.45 and 1.44 for predicting no change", "least_change_taken_as_resolved": "1.45 J/m²"}, "contact potential": {"bar": "missed, with an error in a change of 0.41 eV, against a bar of 0.30 and 0.82 for predicting no change", "least_change_taken_as_resolved": "0.45 eV"}}}, "warnings": ["Nothing tests how far the two crystals would react in time, or whether this interface could be grown. Other faces, endings or oxygen contents can give very different values."], "substrate": {"formula": "Zr", "space_group": "P6_3/mmc", "lattice_lengths_A": [3.236, 3.236, 5.14], "face": "(10-10)", "cells_in_the_ending": 1, "outer_planes_before_relaxing": "Zr, Zr at 0.9 Å, Zr at 2.8 Å", "bare_work_function_eV": 3.86}, "film": {"formula": "NbAs", "space_group": "I4_1md", "lattice_lengths_A": [3.454, 3.454, 11.718], "face": "(101)", "cells_in_the_ending": 1, "outer_planes_before_relaxing": "As, Nb at 0.6 Å, Nb at 1.4 Å, As at 2.5 Å", "on_the_relaxed_bare_face": "each element's outermost atom lies at a depth of 0.0 Å for As and 0.7 Å for Nb", "note": "The lattice lengths are the unstrained crystal's, and the bare levels the strained film's.", "bare_work_function_eV": 4.51}, "fit": "3 cells of NbAs(101) on 4 of Zr(10-10), with [1-1-1] along [1-210], in 66.5 Å² and 88 atoms; the film is strained by +4.5% and +0.7% in the plane and −2.1% along its normal", "values": {"work_of_separation_J_per_m2": 3.7, "shortest_distance_across_A": 2.58, "contact_potential_eV": 0.66}, "standard_errors": {"work_of_separation_J_per_m2": 0.11, "contact_potential_eV": 0.4, "shortest_distance_across_A": 0.03}, "definitions": {"work_of_separation_J_per_m2": "The energy to part the interface into two relaxed slabs, with the film still strained.", "shortest_distance_across_A": "The shortest distance between an atom of the substrate and one of the film.", "contact_potential_eV": "The film's work function less the substrate's, on the bare faces that join.", "standard_errors": "Rough allowances for tied endings, a field in a slab, charge in r²SCAN's bands or a semimetal's gap on the k-mesh. They aren't statistical, and leave out the method's own error."}, "search": ["the learned potential PET-MAD, with D3's dispersion, relaxed 32 placings of 2 pairs of endings, and has a work of separation of 3.93 J/m² for this one", "Zr ends, before relaxing and in one cell of its face, in Zr, Zr at 0.9 Å, Zr at 2.8 Å", "NbAs ends, before relaxing and in one cell of its face, in As, Nb at 0.6 Å, Nb at 1.4 Å, As at 2.5 Å"], "other_endings": ["in the same DFT with NbAs ending in As, As at 0.8 Å, Nb at 1.4 Å, Nb at 2.2 Å, which ranks 0.00 J/m² behind: contact potential +1.46 eV and work of separation 3.91 J/m², with a bare work function of 5.32 eV for NbAs and As–Zr nearest across (its joined cell's furthest atom, of Zr, moved 0.58 Å)", "another pair of endings ties with the first, in this ranking or in the potential's alone, so its values could have come first"], "bonding": "shortest distance across 2.58 Å (As–Zr, the film's atom first); contacts within 1.17 times their covalent radii and 0.7 Å of both atoms' shortest: As–Zr 15.0 per nm² at 2.58–3.04 Å, Nb–Zr 13.5 per nm² at 2.78–3.50 Å", "structure": {"cell_A": [[-6.473, 0.0, 0.0], [-3.236, -10.28, 0.0], [0.0, 0.0, 40.32]], "symbols": "Zr Zr Zr Zr Zr Zr Zr Zr Zr Zr Zr Zr Zr Zr Zr Zr Zr Zr Zr Zr Zr Zr Zr Zr Zr Zr Zr Zr Zr Zr Zr Zr Zr Zr Zr Zr Zr Zr Zr Zr As Nb Nb As As Nb Nb As As Nb Nb As As Nb Nb As As Nb Nb As As Nb Nb As As Nb Nb As As Nb Nb As As Nb Nb As As Nb Nb As As Nb Nb As As Nb Nb As", "substrate_atoms": 40, "positions_from_the_learned_potential_A": [[-3.25, -1.28, 7.4], [-4.87, -3.85, 8.29], [-4.86, -1.28, 10.09], [-6.48, -3.85, 10.99], [-3.24, -1.28, 12.85], [-4.85, -3.86, 13.79], [-4.84, -1.26, 15.6], [-6.35, -3.89, 16.48], [-3.38, -1.31, 18.66], [-4.74, -3.92, 19.5], [-6.49, -1.28, 7.4], [-1.63, -3.85, 8.29], [-1.63, -1.28, 10.09], [-3.24, -3.85, 10.99], [-6.47, -1.28, 12.85], [-1.62, -3.86, 13.79], [-1.63, -1.34, 15.8], [-3.36, -3.85, 16.57], [-6.34, -1.36, 18.39], [-1.6, -3.75, 18.83], [-3.25, -6.42, 7.4], [-4.87, -8.99, 8.29], [-4.86, -6.42, 10.09], [-6.48, -8.99, 10.99], [-3.24, -6.43, 12.85], [-4.85, -9.0, 13.79], [-4.84, -6.46, 15.7], [-6.49, -8.99, 16.47], [-3.22, -6.52, 18.65], [-4.9, -9.2, 19.06], [-6.49, -6.42, 7.4], [-8.1, -8.99, 8.29], [-8.1, -6.42, 10.09], [-3.24, -8.99, 10.99], [-6.47, -6.43, 12.85], [-8.09, -9.0, 13.79], [-8.1, -6.39, 15.78], [-3.25, -9.01, 16.47], [-6.36, -6.4, 18.62], [-8.03, -8.98, 19.08], [-4.05, -8.26, 32.92], [-8.41, -8.75, 31.67], [-3.98, -6.36, 31.01], [-6.4, -7.49, 30.54], [-3.24, -8.46, 29.57], [-7.35, -9.08, 28.58], [-3.13, -6.6, 27.73], [-5.48, -7.77, 27.22], [-8.76, -8.72, 26.38], [-6.42, -9.37, 25.34], [-2.22, -6.87, 24.51], [-4.57, -8.04, 23.97], [-7.83, -9.03, 23.18], [-4.53, -6.19, 22.02], [-7.6, -7.13, 21.36], [-3.43, -8.26, 20.98], [-1.89, -1.41, 32.92], [-6.26, -1.9, 31.67], [-5.06, -9.78, 31.01], [-4.24, -0.64, 30.54], [-1.08, -1.6, 29.57], [-5.19, -2.23, 28.58], [-4.21, -10.03, 27.73], [-3.32, -0.92, 27.22], [-6.6, -1.87, 26.38], [-4.26, -2.51, 25.34], [-0.05, -0.01, 24.5], [-2.4, -1.19, 23.96], [-5.65, -2.14, 23.19], [-5.54, -9.62, 22.07], [-5.55, -0.38, 21.3], [-1.45, -1.42, 20.66], [-2.97, -4.84, 32.92], [-7.34, -5.32, 31.67], [-2.9, -2.93, 31.01], [-5.32, -4.06, 30.54], [-2.16, -5.03, 29.57], [-6.27, -5.66, 28.58], [-2.05, -3.17, 27.73], [-4.4, -4.34, 27.22], [-7.68, -5.3, 26.38], [-5.34, -5.94, 25.35], [-1.14, -3.44, 24.5], [-3.5, -4.61, 23.95], [-6.76, -5.57, 23.23], [-3.35, -2.73, 22.0], [-6.71, -3.69, 21.44], [-2.55, -5.0, 20.91]], "relaxed_positions_A": [[-3.25, -1.28, 7.4], [-4.87, -3.85, 8.29], [-4.86, -1.28, 10.09], [-6.48, -3.85, 10.99], [-3.24, -1.28, 12.85], [-4.85, -3.86, 13.79], [-4.87, -1.25, 15.62], [-6.33, -3.87, 16.52], [-3.38, -1.31, 18.66], [-4.73, -3.91, 19.49], [-6.49, -1.28, 7.4], [-1.63, -3.85, 8.29], [-1.63, -1.28, 10.09], [-3.24, -3.85, 10.99], [-6.47, -1.28, 12.85], [-1.62, -3.86, 13.79], [-1.64, -1.36, 15.78], [-3.36, -3.86, 16.59], [-6.37, -1.3, 18.4], [-1.61, -3.71, 18.86], [-3.25, -6.42, 7.4], [-4.87, -8.99, 8.29], [-4.86, -6.42, 10.09], [-6.48, -8.99, 10.99], [-3.24, -6.43, 12.85], [-4.85, -9.0, 13.79], [-4.86, -6.45, 15.7], [-6.49, -9.0, 16.48], [-3.23, -6.51, 18.68], [-4.96, -9.1, 19.1], [-6.49, -6.42, 7.4], [-8.1, -8.99, 8.29], [-8.1, -6.42, 10.09], [-3.24, -8.99, 10.99], [-6.47, -6.43, 12.85], [-8.09, -9.0, 13.79], [-8.09, -6.39, 15.78], [-3.28, -8.99, 16.45], [-6.37, -6.39, 18.63], [-8.06, -8.97, 19.06], [-4.03, -8.26, 32.98], [-8.4, -8.75, 31.74], [-3.97, -6.35, 31.08], [-6.38, -7.48, 30.61], [-3.22, -8.45, 29.64], [-7.33, -9.08, 28.65], [-3.12, -6.6, 27.79], [-5.47, -7.77, 27.28], [-8.75, -8.72, 26.45], [-6.42, -9.36, 25.38], [-2.19, -6.88, 24.56], [-4.54, -8.03, 24.03], [-7.82, -9.03, 23.2], [-4.49, -6.19, 22.11], [-7.58, -7.14, 21.38], [-3.43, -8.26, 21.0], [-1.88, -1.4, 32.98], [-6.24, -1.89, 31.74], [-5.05, -9.78, 31.08], [-4.22, -0.63, 30.61], [-1.06, -1.6, 29.64], [-5.18, -2.23, 28.65], [-4.2, -10.02, 27.79], [-3.31, -0.91, 27.28], [-6.59, -1.86, 26.45], [-4.26, -2.5, 25.39], [-0.03, -0.01, 24.56], [-2.38, -1.19, 24.0], [-5.66, -2.12, 23.22], [-5.51, -9.61, 22.13], [-5.53, -0.4, 21.32], [-1.46, -1.4, 20.7], [-2.95, -4.83, 32.98], [-7.32, -5.32, 31.74], [-2.89, -2.92, 31.08], [-5.3, -4.06, 30.61], [-2.14, -5.02, 29.64], [-6.25, -5.65, 28.65], [-2.04, -3.17, 27.79], [-4.39, -4.34, 27.28], [-7.67, -5.29, 26.45], [-5.33, -5.92, 25.4], [-1.12, -3.44, 24.56], [-3.47, -4.61, 24.01], [-6.76, -5.57, 23.25], [-3.34, -2.75, 22.07], [-6.7, -3.69, 21.44], [-2.54, -4.99, 20.94]], "largest_force_eV_per_A": 0.028}, "run_times": ["structure search with the learned potential PET-MAD and D3 (88 atoms): 193 s on 16 vCPUs (AMD EPYC).", "r²SCAN+rVV10 relaxation of a slab in our DFT code, 5 runs (40 to 88 atoms): 75 to 477 s each on 16 vCPUs (Intel Xeon).", "r²SCAN+rVV10 single point of a slab in our DFT code, 5 runs (40 to 88 atoms): 72 to 678 s each on 16 vCPUs (Intel Xeon)."]}